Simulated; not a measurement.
{"formula": "Ca2Fe22O33", "space_group": "P1", "property": "refractive index and optical absorption", "method": {"name": "r²SCAN+U by independent particles, moved to HSE06's gap, without excitons, local fields, phonons or spin–orbit coupling", "program": "dft", "known_error": "We have no test on magnets, and in our tests on 54 other crystals with direct gaps over 1.2 eV, it missed the refractive index measured below the gap by 3% on average."}, "notes": ["In a magnet one shift for all transitions is crude, and those within an ion's own shell, which colour many such crystals, are missing.", "The onsets share the error of HSE06's gap. In our tests on 44 magnetic insulators of 3d metals, HSE06 missed the measured gap, mostly an edge of absorption, by 0.7 eV on average, and was usually too wide.", "Coordinates of k are in the reciprocal axes of the conventional cell.", "The remaining notes are on the crystal's structure and ground state.", "In our tests on oxides, the gap in r²SCAN with a U missed measured ones by 0.5 eV on average, and was about as often too wide as too narrow.", "r²SCAN+U can choose the wrong magnetic order, or give one to a crystal that really has none.", "With a U, an order of the d orbitals can distort a crystal far more than it really does."], "caution": "Some of these results are doubtful; see the notes after them.", "values": {"refractive_index_at_long_wavelengths": 2.32, "electronic_permittivity": 5.4, "refractive_index_at_589_nm": 2.4, "refractive_index_at_589_nm_by_polarisation": {"at 44° from b": 2.36, "at 57° from b": 2.4, "at 33° from a": 2.44}, "birefringence_at_long_wavelengths": 0.056, "birefringence_at_589_nm": 0.076, "abbe_number": null, "onset_of_direct_absorption_at_1_per_μm_eV": 1.34, "onset_above_band_gap_eV": 0.37, "onset_of_direct_absorption_at_10_per_μm_eV": 2.95, "direct_absorption_at_589_nm_per_μm": 1.4, "efficiency_of_an_ideal_solar_cell_0.5_μm_thick_by_direct_absorption_percent": 20.8}, "structure": {"cell": {"a": 5.932, "b": 5.941, "c": 20.951, "alpha": 82.11, "beta": 82.01, "gamma": 60.18}, "sites": [["Ca", "1a", 0, 0, 0], ["Ca", "1a", 0.0928, 0.0908, 0.7069], ["Fe", "1a", 0.0464, 0.045, 0.3534], ["Fe", "1a", 0.0462, 0.5451, 0.3534], ["Fe", "1a", 0.0471, 0.3648, 0.8533], ["Fe", "1a", 0.1363, 0.6126, 0.591], ["Fe", "1a", 0.1624, 0.155, 0.5034], ["Fe", "1a", 0.2534, 0.2545, 0.2353], ["Fe", "1a", 0.342, 0.3434, 0.9673], ["Fe", "1a", 0.3865, 0.7022, 0.8534], ["Fe", "1a", 0.4226, 0.4248, 0.7117], ["Fe", "1a", 0.4493, 0.474, 0.117], ["Fe", "1a", 0.4751, 0.9578, 0.1156], ["Fe", "1a", 0.5148, 0.5186, 0.44], ["Fe", "1a", 0.5463, 0.0453, 0.3534], ["Fe", "1a", 0.5779, 0.5716, 0.2668], ["Fe", "1a", 0.6209, 0.6383, 0.59], ["Fe", "1a", 0.6416, 0.1319, 0.591], ["Fe", "1a", 0.6699, 0.6643, 0.9951], ["Fe", "1a", 0.7089, 0.0416, 0.8536], ["Fe", "1a", 0.7515, 0.7466, 0.7395], ["Fe", "1a", 0.8394, 0.8353, 0.4716], ["Fe", "1a", 0.9301, 0.9352, 0.2035], ["Fe", "1a", 0.9567, 0.4532, 0.1158], ["O", "1a", 0.0054, 0.407, 0.9521], ["O", "1a", 0.0472, 0.0232, 0.8529], ["O", "1a", 0.0868, 0.4587, 0.7546], ["O", "1a", 0.1098, 0.6006, 0.1727], ["O", "1a", 0.1185, 0.1164, 0.174], ["O", "1a", 0.1844, 0.7017, 0.408], ["O", "1a", 0.1993, 0.1789, 0.4105], ["O", "1a", 0.2834, 0.7446, 0.6435], ["O", "1a", 0.311, 0.312, 0.0636], ["O", "1a", 0.3122, 0.2786, 0.6435], ["O", "1a", 0.3446, 0.8094, 0.0634], ["O", "1a", 0.3935, 0.3715, 0.8621], ["O", "1a", 0.3939, 0.9064, 0.2992], ["O", "1a", 0.4025, 0.6401, 0.9503], ["O", "1a", 0.4032, 0.3804, 0.2953], ["O", "1a", 0.4559, 0.685, 0.7566], ["O", "1a", 0.4848, 0.4805, 0.532], ["O", "1a", 0.4948, 0.9774, 0.5349], ["O", "1a", 0.5976, 0.1184, 0.1719], ["O", "1a", 0.6079, 0.6099, 0.1748], ["O", "1a", 0.6355, 0.0072, 0.9506], ["O", "1a", 0.689, 0.7101, 0.4115], ["O", "1a", 0.6914, 0.0838, 0.7564], ["O", "1a", 0.6989, 0.1838, 0.4077], ["O", "1a", 0.7025, 0.7267, 0.8451], ["O", "1a", 0.7475, 0.3093, 0.6437], ["O", "1a", 0.7796, 0.3452, 0.0636], ["O", "1a", 0.7815, 0.7786, 0.6433], ["O", "1a", 0.8102, 0.7813, 0.0628], ["O", "1a", 0.8932, 0.9115, 0.2963], ["O", "1a", 0.9082, 0.3882, 0.2988], ["O", "1a", 0.9765, 0.4898, 0.5342], ["O", "1a", 0.9791, 0.9687, 0.5328]], "relaxed_in": "r²SCAN+U (U = 2.5 eV on Fe)", "starting_structure": "a measured one from the Crystallography Open Database"}, "ground_state": {"method": "r²SCAN+U", "program": "dft", "energy_above_hull_meV_per_atom": 18, "magnetic_order": "ferrimagnetic"}, "notes_on_the_results": {"notes": ["Every transition is moved up by 0.38 eV, which makes the least direct gap 1.08 eV, as in HSE06. The band gap in HSE06 is 0.98 eV, and without phonons nothing is absorbed between the two.", "The transition across r²SCAN+U's least direct gap, at the zone-boundary point k = (0, 0.5, 0), is forbidden or nearly so: its Kane energy 2|p|²/m is under 0.01 eV. No transition at that point up to 3.0 eV higher has a mean Kane energy of 1 eV.", "Some polarisation reaches 1 per μm at 1.27 eV, and at 1.87 eV all of them do, a spread of 0.60 eV. The first polarisation lies nearly perpendicular to the ab plane and the last at 42° from b, 58° apart.", "Up to 8 eV, the mean ε₂, smoothed by 0.1 eV, has peaks of 0.97 at 1.6 eV and 5.2 at 5.2 eV.", "Light of 589 nm lies above the direct gap, so the index there is the real part of a complex one, which we haven't tested and which can change fast with the wavelength. The mean index rises by 0.1811 from 656 to 486 nm, for an Abbe number of 7.7, which doesn't count, since the crystal absorbs at or near those wavelengths.", "Sunlight (AM1.5G) offers 49.4 mA/cm² above the band gap of 0.98 eV, of which a film 500 nm thick on a mirror, with no reflection at its front, absorbs 33.2 by direct transitions. With only the radiative loss of a perfect absorber with that gap, a film's efficiency would be 20.8%.", "The remaining notes are on the crystal's structure and ground state.", "An atom of Fe has a shortest bond of 2.04 Å, against 2.18 in the starting structure.", "The crystal's relaxation began in space group R32 with 57 atoms in the primitive cell, and didn't keep that symmetry."]}, "run_times": {"this_property": ["HSE06 single point with band energies, 2 runs (57 atoms, 9 k-points, bands at 8 k-points, spin-polarised): 4.1 to 4.4 min each on 32 vCPUs (AMD EPYC).", "PBEsol+U single point, 2 runs (57 atoms, 9 k-points, spin-polarised): 29 to 51 s each on 16 vCPUs (AMD EPYC).", "PBEsol+U search for the lowest filling of the orbitals (57 atoms, 9 k-points, spin-polarised, light settings): 12 min on 16 vCPUs (AMD EPYC).", "r²SCAN+U single point with independent-particle optics (57 atoms, 70 k-points, 566 bands, k·p interpolation between the k-points, spin-polarised): 14 min on 16 vCPUs (AMD EPYC).", "r²SCAN+U single point with independent-particle optics (57 atoms, 70 k-points, 1 k-point for the optics, 190 empty bands, spin-polarised): 65 min on 16 vCPUs (AMD EPYC).", "Together these used 29 vCPU-hours."]}}